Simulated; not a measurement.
{"formula": "Bi3Mg2Sb3O14", "space_group": "R-3m", "property": "large polarons", "method": {"name": "r²SCAN, by Fröhlich's model and Feynman's solution of it, from the band masses, the Born charges and the vibrations at Γ", "program": "dft", "known_error": "In our tests on six simple semiconductors and halides, the electrons' coupling lay within 20% of the value that follows from measurements in five (listed by Devreese, arXiv:cond-mat/0004497) and was half of it in CuCl (whose measured phonon we took from memory), and holes, edges of d or f bands and compounds of Pb, Bi or Po weren't tested."}, "notes": ["Spin–orbit coupling is left out. Where an edge is made of the levels of Bi or Sb, other than s levels, it can change that carrier's mass severalfold, and the other values change with the mass.", "Masses are in electron masses, at the polar phonons' energy from each band edge, and α is the Fröhlich coupling. The model leaves out short-range forces, which can trap a carrier whatever its α.", "Here k is in the reciprocal vectors of the cell that is given.", "The remaining notes are on the crystal's structure and ground state.", "With spin–orbit coupling a gap in r²SCAN is usually too narrow, so it needn't be nearer the real one than the gap without."], "caution": "Some of these results are doubtful; see the notes after them.", "structure": {"cell": {"a": 7.404, "c": 17.713}, "sites": [["Bi", "9d", 0.5, 0, 0.5], ["Mg", "3a", 0, 0, 0], ["Mg", "3b", 0, 0, 0.5], ["Sb", "9e", 0.5, 0, 0], ["O", "6c", 0, 0, 0.1113], ["O", "18h", 0.1345, 0.8655, 0.6866], ["O", "18h", 0.1426, 0.8574, 0.4419]], "relaxed_in": "r²SCAN", "starting_structure": "a guess, made by putting other elements into another crystal's structure, and relaxing or resizing it with learned potentials"}, "values": {"electron_frohlich_coupling": null, "electron_polaron_binding_meV": null, "electron_polaron_mass_m_e": null, "hole_frohlich_coupling": null, "hole_polaron_binding_meV": null, "hole_polaron_mass_m_e": null, "mean_longitudinal_polar_phonon_meV": null}, "ground_state": {"method": "r²SCAN", "program": "dft", "energy_above_hull_meV_per_atom": 7, "magnetic_order": "none"}, "notes_on_the_results": {"notes": ["A vibration at Γ is imaginary, at 136i cm⁻¹, so the crystal would distort. That vibration's kinetic energy is 81% Mg and 14% O.", "ε∞ is 4.76. What follows is for the undistorted crystal, and leaves out any vibration that stays imaginary with the long wave's own field. By the others, 1/ε∞ − 1/ε₀, as a mean over directions, is 0.196. The longitudinal polar modes that screen most lie between 15 and 92 meV. One mean stands for them only roughly. Of all this, only ε∞ counts as a value.", "Electrons, at the zone-boundary point k = (0, 0, 1.5): the conductivity mass is 0.83, and α uses ⟨√m⟩² = 0.85. Summed over the polar modes, α is 3.15, and with a mean phonon of 49 meV the length √(ħ/2mω) is 9.5 Å. The polaron is bound by 163 meV, and its mass is 1.7. Another valley at Γ, 0.07 eV further from the gap, is left out. None of these numbers for the electrons counts as a value, since the crystal would distort.", "Holes, at the zone-boundary point k = (0, 0.5, 1): the conductivity mass is 2.8, and α uses ⟨√m⟩² = 4.1. Summed over the polar modes, α is 6.97, and with a mean phonon of 49 meV the length √(ħ/2mω) is 4.3 Å. The polaron is bound by 398 meV, and its mass is 94. With the band's anisotropy, the coupling is taken to add to the polaron's mass as α = 8.10 would in a round band. By direction and band, the masses run from about 1.6 to 12 or more, so one mass stands for them only roughly. The polaron's binding and mass are unsure, since so strongly coupled a carrier may well trap itself and hop, which a large polaron's model doesn't describe. None of these numbers for the holes counts as a value, since the crystal would distort.", "The remaining notes are on the crystal's structure and ground state.", "Without spin–orbit coupling, a wide gap in r²SCAN of an oxide of Bi is typically within about 10% of the measured edge of absorption."]}, "run_times": {"this_property": ["r²SCAN DFPT Γ-point phonons, permittivity and Born charges with their ground state (22 atoms, 50 k-points, further k-points of its own for the field's response): 61 s on 16 vCPUs (AMD EPYC).", "r²SCAN single point with band energies, 2 runs (22 atoms, 50 k-points): 10 s (bands at 56 k-points) and 13 s (bands at 105 k-points) on 16 vCPUs (AMD EPYC).", "r²SCAN single point with band energies, 3 runs (22 atoms, 50 k-points): from 8 s to 9 s (both of those: bands at 3 k-points) on 4 vCPUs (AMD EPYC), summing to 26 s.", "Together these used 24 vCPU-minutes."]}}